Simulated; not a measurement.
{"formula": "NiCuAu6", "space_group": "I4/mmm", "property": "electric field gradients and quadrupole couplings", "method": {"name": "r²SCAN", "program": "dft", "known_error": "In our tests on 74 crystals, 83 quadrupole couplings of various elements lay typically 10% from the measured ones, and within 25% four times in five, though small ones can be far off."}, "notes": ["Spin–orbit coupling is left out, which can move the gradients at and beside Au. In our tests it moved some heavy elements' by next to nothing, and Bi's in Bi₂Se₃ by over half."], "caution": "Some of these results are doubtful; see the notes after them.", "values": {"sites": null}, "structure": {"cell": {"a": 4.167, "c": 14.637}, "sites": [["Ni", "2a", 0, 0, 0], ["Cu", "2b", 0, 0, 0.5], ["Au", "4e", 0, 0, 0.2491], ["Au", "8g", 0, 0.5, 0.1109]], "relaxed_in": "r²SCAN", "starting_structure": "a calculated one from the Alexandria database"}, "ground_state": {"method": "r²SCAN", "program": "dft", "energy_above_hull_meV_per_atom": 26, "magnetic_order": "none", "kind_of_order_is_decided_in_this_method": false}, "notes_on_the_results": {"notes": ["The gradients are for atoms at rest. Vzz is the tensor's principal value of largest size, in 10²¹ V/m², and η its asymmetry. C_Q is the size of eQVzz/h, for ¹⁹⁷Au, which has spin 3/2 and Q = +547 mb (Stone, IAEA, INDC(NDS)-0833, 2021). A site's number counts its element's sites in the structure's order. None is given as a value, since a gradient at Au didn't settle.", "The gradient at Au1 didn't settle, since its Vzz of about −0.37 changes by 0.11 on a coarser mesh of k-points.", "At Au2, Vzz = −2.58 at right angles to c and η = 0.36, so ¹⁹⁷Au has C_Q = 34.1 MHz and its NQR line at 17.4 MHz.", "By Löwdin's projections, Au2's d orbitals hold 9.76 electrons, and dxy + dx²−y² − (dxz + dyz)/2 − dz² is +0.01, with z along the axis of Vzz. These counts move charge from anions to cations, so they compare only between sites with like neighbours, and to about 0.03 electron. A positive imbalance makes Vzz more positive, but uneven p orbitals, which aren't counted, often outweigh it.", "Vzz at other sites: Ni −2.09, Cu +0.53.", "At another element's site that isn't called unsure, a coarser mesh of k-points may change the gradient by up to a quarter, or by 0.04 × 10²¹ V/m² where it is small.", "The remaining notes are on the crystal's structure and ground state.", "The magnetic order is undecided, since the lowest states are too close to rank with confidence."]}, "run_times": {"this_property": ["r²SCAN single point with electric field gradients (8 atoms, 3,087 k-points, 800 eV cutoff): 39 s on 16 vCPUs (AMD EPYC).", "r²SCAN single point with electric field gradients (8 atoms, 1,728 k-points, 800 eV cutoff): 99 s on 4 vCPUs (AMD EPYC).", "r²SCAN single point (8 atoms, 800 k-points): 29 s on 4 vCPUs (AMD EPYC).", "Together these used 19 vCPU-minutes."]}}